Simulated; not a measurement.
{"formula": "CrB", "space_group": "Cmcm", "property": "relaxed structure and ground state", "method": {"name": "PBE", "program": "dft", "in_general": "The crystal is relaxed with density functional theory in a plane-wave PAW code, using PBE, a GGA functional, with spin. DFT starts from a learned potential's guess (PET-MAD or PET-OMat) where that lies near the starting structure, and from the starting structure too where the guess goes far. A few collinear magnetic orders are tried wherever a moment survives, and the relaxation keeps the starting symmetry unless such an order lowers it. All this is at 0 K, for perfectly ordered crystals, without zero-point energy, spin–orbit coupling, a Hubbard U or long-range dispersion forces."}, "structure": {"cell": {"a": 2.925, "b": 7.836, "c": 2.914}, "sites": [["Cr", "4c", 0, 0.1453, 0.25], ["B", "4c", 0, 0.4354, 0.25]], "relaxed_in": "PBE", "starting_structure": "a measured one from the Crystallography Open Database", "before_relaxation": {"space_group": "Cmcm", "cell": {"a": 2.969, "b": 7.858, "c": 2.932}, "sites": [["Cr", "4c", 0, 0.1445, 0.25], ["B", "4c", 0, 0.435, 0.25]]}}, "values": {"volume_Å3_per_atom": 8.35, "density_g_per_cm3": 6.25, "formation_energy_eV_per_atom": -0.526, "band_gap_eV": 0.0, "magnetic_order": "none"}, "measured": ["Measured at an unlisted temperature: a = 2.969 Å, b = 7.858 Å and c = 2.932 Å (Wyckoff, Crystal Structures, volume 1, 1963; COD 9008948). The relaxed volume is 2.4% smaller. In the measured cell, the relaxed fractional coordinates put every atom within 0.01 Å of its measured place."], "notes_on_the_results": {"notes": ["Relaxed CrB: space group Cmcm, 4 atoms in the primitive cell, 8.35 Å³ per atom, 6.25 g/cm³", "Neighbours: Cr has 7 B (4 at 2.16, 2 at 2.20 and 1 at 2.27 Å) and 10 Cr at 2.64 to 2.92 Å. B has 2 B at 1.77 Å (110° apart) and 7 Cr (4 at 2.16, 2 at 2.20 and 1 at 2.27 Å).", "Formation energy: −0.526 eV per atom, from antiferromagnetic bcc Cr (space group Im-3m) and α-rhombohedral B (space group R-3m).", "Magnetism: no moments. No lower state came from starting with parallel or opposed spins.", "Band gap (PBE): none, so it is a metal. The density of states at the Fermi level, averaged over about 0.1 eV, is 0.69 per eV per atom."]}, "run_times": {"this_calculation": ["PBE single point, 21 runs: from 4 s (4 atoms, 864 k-points, light settings) to 10 s (8 atoms, 486 k-points, spin-polarised, light settings) on 4 vCPUs (AMD EPYC), summing to 2.1 min.", "PBE single point (8 atoms, 486 k-points, spin-polarised, light settings): 6 s on 16 vCPUs (AMD EPYC).", "PBE relaxation (4 atoms, 1,200 k-points, 6 steps): 8 s on 4 vCPUs (AMD EPYC).", "PBE relaxation (4 atoms, 6,318 k-points, 7 steps): 9 s on 16 vCPUs (AMD EPYC).", "PBE single point with band energies (4 atoms, 1,350 k-points, bands at 876 k-points): 7 s on 4 vCPUs (AMD EPYC).", "Together these used 14 vCPU-minutes."]}}